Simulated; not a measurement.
{"formula": "Cu3Au", "space_group": "Pm-3m", "property": "sound speeds, the Debye temperature, and rough estimates of the thermal conductivity", "method": {"name": "Christoffel's equation for sound, starting from the crystal as relaxed in r²SCAN+rVV10", "program": "dft", "run_in": "r²SCAN+rVV10", "by_quantity": ["Debye temperature, longitudinal speed of sound, transverse speed of sound: r²SCAN+rVV10, from the elastic constants"], "in_general": "The elastic constants, from strained cells in the ground state's own method, give the speeds and the Debye temperature. Cahill's model gives the conductivity of a glass, and Slack's formula a rough one for the crystal, with no scattering calculated and the anharmonicity guessed from Poisson's ratio. In our test on 51 measured crystals, with r²SCAN's elastic constants, Slack's was typically off by a factor of 2.6, either way. The ground state's own program gives the stresses. Our own scripts fit the elastic constants to them, and apply the published formulas."}, "structure": {"cell": {"a": 3.717}, "sites": [["Cu", "3c", 0, 0.5, 0.5], ["Au", "1a", 0, 0, 0]], "relaxed_in": "r²SCAN+rVV10", "starting_structure": "a measured one from the Crystallography Open Database"}, "values": {"longitudinal_sound_speed_of_a_polycrystal_in_km/s": 4.42, "shear_sound_speed_of_a_polycrystal_in_km/s": 2.1, "Debye_mean_of_the_sound_speeds_in_km/s": 2.34, "highest_sound_speed_in_any_direction_in_km/s": 4.7, "lowest_sound_speed_in_any_direction_in_km/s": 1.6, "acoustic_impedance_of_a_polycrystal_in_MRayl": 55.4, "Debye_temperature_from_the_elastic_constants_in_K": 297, "least_lattice_thermal_conductivity_at_300_K_by_Cahill's_model_in_W/(m_K)": 0.8, "lattice_thermal_conductivity_at_300_K_by_Slack's_formula_in_W/(m_K)": null}, "notes_on_the_results": {"notes": ["Sound, from the elastic constants by the DFT code's r²SCAN+rVV10: in a polycrystal 4.42 km/s lengthwise and 2.10 in shear, from a bulk modulus of 171 GPa, a shear modulus of 55.4 GPa and a density of 12.54 g/cm³. Its acoustic impedance is 55.4 MRayl.", "The three waves' speeds in km/s are 4.12, 2.53 and 2.53 along a. Over all directions they range from 1.60 to 4.70.", "Debye temperature: 297 K, from a mean speed of 2.34 km/s, which is over the single crystal's directions and weights the slowest waves most.", "Cahill's model gives 0.80 W/(m K) at 300 K for the conductivity that its lattice would have as a glass, which is roughly the least that it could have.", "In r²SCAN+rVV10 it is a metal, whose electrons carry and scatter heat, so Slack's estimate is left out."]}, "run_times": {"this_calculation": ["r²SCAN+rVV10 relaxation in a fixed cell for the elastic constants, 2 runs (4 atoms, 20×20×20 k-mesh, 1 step): 19 to 22 s each on 16 vCPUs (AMD EPYC)."]}}